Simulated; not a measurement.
{"formula": "Ba3Sn2As4", "space_group": "C2/c", "property": "relaxed structure and formation energy", "method": {"name": "r²SCAN+rVV10", "program": "dft"}, "notes": ["A learned potential took the relaxation's first steps, and DFT finished it. No distortion of lower symmetry was looked for, except any that an order of spins or orbitals brings, so the crystal may be unstable against one.", "The values with spin–orbit coupling rest on a further run, with no atom moved. All the others leave it out.", "The hull is built from a list of measured and predicted phases of these elements, in the same method. Most of those were relaxed by a learned potential and then loosely by DFT, which in a few left the potential's cell as it was.", "A label such as Ba1 counts that element's sites, in the structure's order.", "The formation energy is relative to bcc Ba, grey Sn and grey As."], "caution": "Some of these results are doubtful; see the notes after them.", "values": {"formation_energy_eV_per_atom": -1.0, "energy_above_hull_meV_per_atom": 22, "cohesive_energy_eV_per_atom": 3.87, "band_gap_eV": 0.76, "gap_is_direct": false, "least_direct_gap_eV": 0.8, "density_g_per_cm3": 5.24, "volume_Å3_per_atom": 33.43, "magnetic_order": "none", "formation_energy_with_spin_orbit_eV_per_atom": -1.0, "band_gap_with_spin_orbit_eV": 0.76, "least_direct_gap_with_spin_orbit_eV": 0.78, "dimensions_of_bonding": 3, "is_polar": false, "nearest_neighbours_Å": {"Sn–As": 2.57, "Ba–As": 3.26}, "neighbours": {"Ba1": "6 As (2 at 3.26, 2 at 3.36 and 2 at 3.39 Å) [BaAs₆ octahedron, angles 84 to 97°]", "Ba2": "6 As (2 at 3.37, 2 at 3.41 and 2 at 3.52 Å) [BaAs₆ octahedron, angles 82 to 99°]", "Ba3": "6 As (2 at 3.34, 2 at 3.39 and 2 at 3.45 Å) [BaAs₆ octahedron, angles 82 to 102°]", "Sn": "3 As (1 at 2.57, 1 at 2.67 and 1 at 2.69 Å) and 1 Sn at 2.78 Å [SnAs₃, with angles of 101, 116 and 118°]", "As1": "1 Sn at 2.57 Å and 5 Ba at 3.26 to 3.41 Å", "As2": "2 Sn at 2.67 and 2.69 Å (79° apart) and 4 Ba (2 at 3.39, 1 at 3.45 and 1 at 3.52 Å)"}, "shortest_distances_of_other_pairs_Å": {"Ba–Sn": 3.82}, "lowest_mixture_of_other_formulas": [{"formula": "Ba5Sn2As6", "space_group": "Pbam", "share_of_atoms": 0.722, "formation_energy_eV_per_atom": -1.119, "structure_is_by_analogy": true}, {"formula": "BaSn2As2", "space_group": "R-3m", "share_of_atoms": 0.278, "formation_energy_eV_per_atom": -0.662, "structure_is_by_analogy": true}], "energy_above_that_mixture_meV_per_atom": -8}, "measured": ["Measured on Ba3Sn2As4 (P21/c): volume 32.65 Å³/atom (diffraction)."], "structure": {"cell": {"a": 10.062, "b": 17.969, "c": 7.806, "beta": 121.5}, "sites": [["Ba", "4e", 0, 0.0607, 0.25], ["Ba", "4e", 0, 0.5631, 0.25], ["Ba", "4e", 0, 0.8128, 0.25], ["Sn", "8f", 0.1616, 0.3242, 0.3454], ["As", "8f", 0.2423, 0.0599, 0.7507], ["As", "8f", 0.2449, 0.1937, 0.2651]], "relaxed_in": "r²SCAN+rVV10", "before_relaxation": {"source": "a calculated one from the Open Quantum Materials Database", "space_group": "C2/c", "cell": {"a": 10.172, "b": 18.182, "c": 7.908, "beta": 121.65}, "sites": [["Ba", "4e", 0, 0.0608, 0.25], ["Ba", "4e", 0, 0.5619, 0.25], ["Ba", "4e", 0, 0.8127, 0.25], ["Sn", "8f", 0.1623, 0.3236, 0.345], ["As", "8f", 0.2421, 0.06, 0.7514], ["As", "8f", 0.2459, 0.1929, 0.2654]]}}, "notes_on_the_results": {"notes": ["Through its 6 As, Ba1 shares edges with 9 Ba and 2 Sn, and corners with 4 Ba (Ba–As–Ba 173 to 177°) and 4 Sn. Through its 6 As, Ba2 shares edges with 9 Ba, and corners with 4 Ba (Ba–As–Ba 177°) and 8 Sn. Through its 6 As, Ba3 shares edges with 8 Ba and 2 Sn, and corners with 4 Ba (Ba–As–Ba 173 to 177°) and 6 Sn. Through its 3 As, Sn shares edges with 2 Ba and 1 Sn, and corners with 9 Ba.", "The crystal lies 22 meV per atom above another structure of this formula, a measured one (COD 7223828) in space group P2_1/c. That structure has a formation energy of −1.022 eV per atom and 32.8 Å³ per atom, and is listed with 36 atoms in its primitive cell. On its own mesh of k-points, that structure's gap is 1.0 eV in r²SCAN+rVV10.", "The relaxed crystal is itself among the listed phases, one built by analogy with a form of Ba₃Si₂As₄.", "No moments survive from a start with parallel spins.", "The band gap is indirect, from a point near k = (0.37, 0, −0.43) to Γ. The least direct gap lies at Γ. Here k is in the reciprocal axes of the conventional cell.", "At its size, the gap in r²SCAN+rVV10 is typically 20 to 40% too narrow, by our tests, and can be under half the real one."], "on_the_method": {"known_error": "On compounds with a large volume per atom in our tests, it missed measured formation enthalpies by 0.06 eV per atom and volumes by 1.7% on average. Its competing phases and elements may have used any of our builds. Put on one zero, their energies agreed within 0.13 meV per atom in nine of ten, but about one magnetic run in fifty ended in another state."}}, "run_times": {"relaxation_and_ground_state": ["The learned potential PET-MAD, first guess at the structure, which DFT may not use (18 atoms): 14 s on 4 vCPUs (Intel Xeon).", "r²SCAN+rVV10 single point, 2 runs (18 atoms): 12 s (16 k-points, spin-polarised) and 13 s (75 k-points) on 16 vCPUs (AMD EPYC).", "r²SCAN+rVV10 single point (18 atoms, 24 k-points): 20 s on 4 vCPUs (AMD EPYC).", "r²SCAN+rVV10 relaxation (18 atoms, 36 k-points, 6 steps): 19 s on 16 vCPUs (AMD EPYC).", "r²SCAN+rVV10 single point with band energies, 3 runs (18 atoms, 36 k-points): from 12 s (bands at 15 k-points) to 33 s (bands at 99 k-points) on 16 vCPUs (AMD EPYC), summing to 58 s.", "r²SCAN+rVV10+SOC single point with band energies (18 atoms, 24 k-points, bands at 11 k-points): 27 s on 16 vCPUs (AMD EPYC).", "Together these used 37 vCPU-minutes."]}}